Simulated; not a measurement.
{"formula": "BiNbO4", "space_group": "Cmc2_1", "property": "phonon spectrum", "method": {"name": "harmonic phonons by finite displacements in r²SCAN", "program": "Our DFT code for the forces and phonopy 4.13 for the interpolation, with our own scripts for the force constants and sums", "known_error": "In our tests of r²SCAN, 11 of 136 crystals with a measured structure had an imaginary mode, and in 7 crystals whose lowest mode was at 20i to 73i cm⁻¹, VASP's lay within 9 cm⁻¹ of it."}, "notes": ["The force constants are from frozen waves at 12 distinct wavevectors, on a superlattice that is at least 11 Å across.", "The LO–TO splitting is from Born charges and ε∞ found by perturbation theory in our DFT code with r²SCAN.", "The optical frequencies at Γ are without the shift of the longitudinal modes.", "The zone's boundary is listed only where a wave doubles the cell.", "The dispersion's lines are in the reciprocal axes of the conventional cell, and run from Γ up to the wave that doubles the primitive cell. A point with * is interpolated, which is least sure for the lowest branches, and can make a real mode imaginary. At ζ = 0 the longitudinal modes have their shift for that direction.", "A negative frequency is an imaginary one.", "Wavevectors q are in the reciprocal axes of the conventional cell. After ≡ comes the shortest equivalent one.", "The vibrations are calculated without spin–orbit coupling, which can shift them with such heavy atoms.", "The remaining notes are on the crystal's structure and ground state.", "With spin–orbit coupling a gap in r²SCAN is usually too narrow, so it needn't be nearer the real one than the gap without."], "caution": "Some of these results are doubtful; see the notes after them.", "values": {"has_imaginary_modes": true, "most_imaginary_frequency_cm-1": -117, "most_imaginary_at": "Γ", "highest_frequency_cm-1": 939, "optical_frequencies_at_gamma_cm-1": [-117, -86, 63, 66, 78, 103, 112, 129, 132, 148, 231, 233, 243, 258, 283, 289, 290, 293, 319, 331, 347, 387, 397, 430, 439, 444, 480, 494, 502, 576, 644, 685, 876], "highest_longitudinal_frequency_at_gamma_cm-1": 939, "frequencies_at_zone_boundary_cm-1": {"q = (1, 0, 0) ≡ (0, 1, 0)": [-97, -86, 42, 43, 53, 63, 81, 86, 102, 128, 138, 158, 166, 181, 254, 254, 264, 267, 274, 298, 309, 346, 350, 351, 364, 426, 428, 455, 471, 484, 509, 536, 648, 655, 690, 938], "q = (1, 0, 1/2) ≡ (0, 1, 1/2)": [-86, -86, 53, 53, 57, 57, 99, 99, 136, 136, 164, 164, 167, 167, 236, 236, 272, 272, 273, 273, 338, 338, 372, 372, 391, 391, 438, 438, 494, 494, 507, 507, 584, 584, 838, 838], "q = (0, 0, 1/2)": [-84, -84, 54, 54, 58, 58, 97, 97, 130, 130, 162, 162, 182, 182, 252, 252, 254, 254, 285, 285, 333, 333, 377, 377, 402, 402, 434, 434, 496, 496, 507, 507, 585, 585, 840, 840], "q = (1/2, 1/2, 1/2)": [48, 48, 79, 79, 89, 89, 110, 110, 158, 158, 184, 184, 212, 212, 266, 266, 291, 291, 347, 347, 371, 371, 382, 382, 402, 402, 436, 436, 478, 478, 544, 544, 622, 622, 883, 883], "q = (1/2, 1/2, 0)": [54, 56, 73, 76, 80, 100, 116, 118, 129, 169, 185, 193, 207, 226, 266, 288, 296, 322, 331, 336, 345, 364, 377, 387, 399, 402, 417, 419, 474, 476, 554, 555, 592, 664, 836, 911]}, "dispersion_cm-1": {"(ζ, 0, 0)": {"ζ = 0": [-86, 0, 0, 0, 57, 63, 66, 103, 112, 129, 132, 148, 231, 233, 243, 258, 272, 289, 290, 293, 319, 331, 347, 380, 387, 397, 439, 444, 455, 480, 494, 576, 644, 685, 751, 876], "ζ = 1/2*": [57, 60, 67, 78, 80, 103, 109, 117, 134, 175, 176, 184, 209, 238, 265, 282, 298, 321, 327, 336, 352, 361, 382, 382, 400, 402, 417, 420, 473, 477, 554, 555, 592, 664, 836, 911], "ζ = 1": [-97, -86, 42, 43, 53, 63, 81, 86, 102, 128, 138, 158, 166, 181, 254, 254, 264, 267, 274, 298, 309, 346, 350, 351, 364, 426, 428, 455, 471, 484, 509, 536, 648, 655, 690, 938]}, "(0, ζ, 0)": {"ζ = 0": [-117, -86, 0, 0, 0, 63, 66, 78, 103, 112, 129, 147, 177, 231, 233, 258, 275, 283, 289, 290, 293, 319, 347, 354, 397, 412, 430, 444, 471, 494, 502, 549, 644, 661, 685, 939], "ζ = 1/2*": [-108, -85, 26, 31, 46, 63, 65, 91, 98, 107, 136, 147, 173, 220, 239, 257, 261, 274, 283, 299, 300, 337, 348, 351, 379, 421, 429, 448, 472, 487, 507, 543, 647, 656, 688, 938], "ζ = 1": [-97, -86, 42, 43, 53, 63, 81, 86, 102, 128, 138, 158, 166, 181, 254, 254, 264, 267, 274, 298, 309, 346, 350, 351, 364, 426, 428, 455, 471, 484, 509, 536, 648, 655, 690, 938]}, "(0, 0, ζ)": {"ζ = 0": [-117, -86, 0, 0, 0, 63, 78, 97, 112, 115, 132, 136, 148, 231, 233, 243, 270, 283, 289, 290, 319, 331, 344, 387, 396, 419, 430, 439, 480, 494, 502, 508, 576, 663, 795, 876], "ζ = 1/4*": [-97, -85, 37, 40, 54, 60, 97, 99, 107, 117, 138, 148, 158, 216, 236, 250, 270, 275, 282, 291, 334, 338, 340, 377, 405, 414, 421, 447, 484, 499, 504, 506, 572, 633, 812, 865], "ζ = 1/2": [-84, -84, 54, 54, 58, 58, 97, 97, 130, 130, 162, 162, 182, 182, 252, 252, 254, 254, 285, 285, 333, 333, 377, 377, 402, 402, 434, 434, 496, 496, 507, 507, 585, 585, 840, 840]}}, "density_of_states": {"bin_width_cm-1": 50, "percent_of_modes": [3, 13, 10, 8, 7, 9, 9, 11, 7, 6, 4, 4, 3, 1, 0, 0, 2, 2, 1], "percent_imaginary": 0.9}, "mean_frequency_cm-1": null, "zero_point_energy_meV_per_atom": null, "vibrational_entropy_J_per_K_mol_atoms": null, "isochoric_heat_capacity_J_per_K_mol_atoms": null}, "measured": ["Measured on BiNbO4 (Pnna): highest zone-centre phonon 894 cm⁻¹ (powder, Raman scattering at room temperature)."], "structure": {"cell": {"a": 3.915, "b": 15.102, "c": 5.645}, "sites": [["Bi", "4a", 0, 0.1923, 0], ["Nb", "4a", 0, 0.4178, 0.0448], ["O", "4a", 0, 0.0933, 0.5827], ["O", "4a", 0, 0.3008, 0.2763], ["O", "4a", 0, 0.3242, 0.8064], ["O", "4a", 0, 0.4804, 0.3631]], "relaxed_in": "r²SCAN", "starting_structure": "a calculated one from the Open Quantum Materials Database"}, "ground_state": {"method": "r²SCAN", "program": "our DFT code", "energy_above_hull_meV_per_atom": 25, "magnetic_order": "none"}, "notes_on_the_results": {"notes": ["There are imaginary modes at 4 of the 12 wavevectors that were calculated. The lowest calculated mode is 117i cm⁻¹ at Γ. It has 50% of its kinetic energy on O and 49% on Nb, and moves the atoms mostly along a. O moves furthest. So the crystal would distort at 0 K, unless zero-point motion prevents it. Heat can make such a structure stable, which harmonic phonons can't show.", "The sums over the modes don't count as values, since they need every mode to be real. With every imaginary mode, which is 0.9% of all, taken as a real one of the same size, the sums over the zone give a mean frequency of 318 cm⁻¹, a zero-point energy of 59.2 meV per atom, and at 298 K an entropy of 23.7 and a heat capacity of 19.9 J/(K·mol of atoms).", "The remaining notes are on the crystal's structure and ground state.", "The crystal lies 25 meV per atom above another structure of this formula, a measured one (COD 1532718) in space group Pnna.", "Without spin–orbit coupling, a wide gap in r²SCAN of an oxide of Bi is typically within about 10% of the measured edge of absorption."]}, "run_times": {"this_property": ["Our DFT code, r²SCAN single point (12 atoms, 192 k-points): 20 s on 4 vCPUs (AMD EPYC).", "Our DFT code, r²SCAN single point, 177 runs: from 9 s (12 atoms, 192 k-points) to 2.5 min (72 atoms, 32 k-points) on 16 vCPUs (AMD EPYC), summing to 2.6 h.", "Our DFT code, r²SCAN DFPT permittivity and Born charges with their ground state (12 atoms, 48 k-points, further k-points of its own for the field's response): 14 s on 16 vCPUs (AMD EPYC).", "phonopy, phonon spectrum and thermal properties from given force constants (12 atoms): 3 s on 4 vCPUs (AMD EPYC).", "phonopy, phonon density of states from given force constants (12 atoms): 2 s on 4 vCPUs (AMD EPYC).", "phonopy, phonon dispersion from given force constants (12 atoms): 3 s on 4 vCPUs (AMD EPYC).", "Together these used 41 vCPU-hours."]}}